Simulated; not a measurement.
{"material": "amorphous Ta₀.₈Ga₀.₂O₂.₃ on 4H-SiC", "family": "amorphous insulators on GaN and silicon carbide", "design": {"channel": "4H-SiC", "host": "Ta", "guest": "Ga", "share": 0.2, "nitrogen": 0}, "what": "one periodic stack of amorphous Ta₀.₈Ga₀.₂O₂.₃ and 4H-SiC(0001), with two interfaces", "formula": "Ga6Ta24C120H24O81Si120", "method": "Quenched from the melt with the learned potential PET-MAD, and partly relaxed in r²SCAN with the channel's inner planes held. The barriers use this stack's line-up, HSE06 edges for the channel, and dielectric-dependent PBE0 edges for the vibrating glass. The channel is two mirrored halves, whose backs are capped with hydrogen and face each other across a gap.", "check_against_measurements": {"summary": "Barriers for holes were compared with 18 photoemission values from three groups, mostly of simple oxides on GaN. A change of insulator within one group's values was 0.63 eV off, against 1.03 eV for predicting no change, but among the metal oxides alone it was hardly better than predicting no change. Barriers for electrons failed the same check (1.6 eV off, no better than no change), and oxynitrides, the interface's own dipole and the other properties are unchecked.", "properties": {"barrier for holes": {"bar": "missed, with an error in a change of 0.63 eV, where 0.5 was allowed and predicting no change gives 1.03", "least_change_taken_as_resolved": "0.65 eV"}}, "failed": {"barrier for electrons": "an error in a change of 1.63 eV, against a bar of 0.50 and 1.60 for predicting no change"}}, "known_limit": "Against 12 measured cases on GaN and SiC, ten of this method's conduction edges were within about 0.8 eV, as often high as low. MgO's was about 3 eV too low, and that of an oxide of Al and Ti 1.5 eV too high. So a change in the barrier for electrons between insulators was no better than predicting none.", "caveats": ["By our own rule, a cell is partly crystallised if its cations' strongest Bragg peak is over half a perfect crystal's. Glassy ones have 0.15 to 0.4 of it, and some lie between.", "The hybrid's gaps of these glasses can miss those of real films by about 2 eV either way. Silica's is 9.9 eV against a measured 8.9 (Afanas'ev and Stesmans, 2000), and MgO's barriers on GaN are 2.3 eV for holes and 0.1 for electrons, against a measured 1.2 and 2.8 (Supardan and colleagues, 2019)."], "quench_ps": 13.8, "partly_crystallised": false, "strongest_bragg_peak_of_the_cations": 0.251, "barriers_ev": {"electrons": 0.182, "holes": 2.458}, "r2scan_gap_at_one_k_point_ev": 2.123, "largest_force_left_ev_angstrom": 0.114, "structure_from_learned_potential": {"lattice_angstrom": [[9.228, 5.328, 0.0], [-9.228, 5.328, 0.0], [0.0, 0.0, 45.891]], "sites_fractional": [["Si", 0.9927, 0.4965, 0.5953], ["Si", 0.1663, 0.8353, 0.5964], ["Si", 0.9972, 0.0018, 0.5964], ["Si", 0.1635, 0.3383, 0.5969], ["Si", 0.3352, 0.675, 0.5943], ["Si", 0.3311, 0.1706, 0.5973], ["Si", 0.4913, 0.5049, 0.5998], ["Si", 0.6712, 0.8408, 0.5988], ["Si", 0.4996, 0.0062, 0.5986], ["Si", 0.6603, 0.3348, 0.5985], ["Si", 0.8368, 0.667, 0.599], ["Si", 0.8326, 0.1651, 0.5982], ["C", 0.1632, 0.6673, 0.5827], ["C", 0.3325, 0.0028, 0.5839], ["C", 0.1651, 0.1708, 0.5842], ["C", 0.33, 0.5038, 0.5826], ["C", 0.5042, 0.8416, 0.5839], ["C", 0.4963, 0.3388, 0.5844], ["C", 0.6664, 0.6686, 0.5865], ["C", 0.8327, 0.002, 0.5825], ["C", 0.6665, 0.17, 0.5848], ["C", 0.8275, 0.4991, 0.5833], ["C", 0.9996, 0.8351, 0.5837], ["C", 0.9964, 0.3321, 0.5833], ["Si", 0.1658, 0.6667, 0.5418], ["Si", 0.3334, 0.0006, 0.5425], ["Si", 0.1666, 0.1676, 0.5425], ["Si", 0.3329, 0.5001, 0.5421], ["Si", 0.5018, 0.8357, 0.5425], ["Si", 0.4996, 0.335, 0.543], ["Si", 0.6666, 0.6667, 0.5437], ["Si", 0.8328, 0.0001, 0.5422], ["Si", 0.6667, 0.1672, 0.5431], ["Si", 0.8314, 0.4995, 0.5424], ["Si", 0.9996, 0.8333, 0.5425], ["Si", 0.9991, 0.3326, 0.5422], ["C", 0.1667, 0.5, 0.5287], ["C", 0.3333, 0.8333, 0.5287], ["C", 0.1667, 1.0, 0.5287], ["C", 0.3333, 0.3333, 0.5287], ["C", 0.5, 0.6667, 0.5287], ["C", 0.5, 0.1667, 0.5287], ["C", 0.6667, 0.5, 0.5287], ["C", 0.8333, 0.8333, 0.5287], ["C", 0.6667, 1.0, 0.5287], ["C", 0.8333, 0.3333, 0.5287], ["C", 0.0, 0.6667, 0.5287], ["C", 0.0, 0.1667, 0.5287], ["Si", 0.1667, 0.5, 0.4874], ["Si", 0.3333, 0.8333, 0.4874], ["Si", 0.1667, 1.0, 0.4874], ["Si", 0.3333, 0.3333, 0.4874], ["Si", 0.5, 0.6667, 0.4874], ["Si", 0.5, 0.1667, 0.4874], ["Si", 0.6667, 0.5, 0.4874], ["Si", 0.8333, 0.8333, 0.4874], ["Si", 0.6667, 1.0, 0.4874], ["Si", 0.8333, 0.3333, 0.4874], ["Si", 0.0, 0.6667, 0.4874], ["Si", 0.0, 0.1667, 0.4874], ["C", 0.1667, 0.6667, 0.4737], ["C", 0.3333, 0.0, 0.4737], ["C", 0.1667, 0.1667, 0.4737], ["C", 0.3333, 0.5, 0.4737], ["C", 0.5, 0.8333, 0.4737], ["C", 0.5, 0.3333, 0.4737], ["C", 0.6667, 0.6667, 0.4737], ["C", 0.8333, 0.0, 0.4737], ["C", 0.6667, 0.1667, 0.4737], ["C", 0.8333, 0.5, 0.4737], ["C", 0.0, 0.8333, 0.4737], ["C", 0.0, 0.3333, 0.4737], ["Si", 0.1667, 0.6667, 0.4325], ["Si", 0.3333, 0.0, 0.4325], ["Si", 0.1667, 0.1667, 0.4325], ["Si", 0.3333, 0.5, 0.4325], ["Si", 0.5, 0.8333, 0.4325], ["Si", 0.5, 0.3333, 0.4325], ["Si", 0.6667, 0.6667, 0.4325], ["Si", 0.8333, 0.0, 0.4325], ["Si", 0.6667, 0.1667, 0.4325], ["Si", 0.8333, 0.5, 0.4325], ["Si", 0.0, 0.8333, 0.4325], ["Si", 0.0, 0.3333, 0.4325], ["C", 1.0, 0.5, 0.419], ["C", 0.1667, 0.8333, 0.419], ["C", 0.0, 0.0, 0.419], ["C", 0.1667, 0.3333, 0.419], ["C", 0.3333, 0.6667, 0.419], ["C", 0.3333, 0.1667, 0.419], ["C", 0.5, 0.5, 0.419], ["C", 0.6667, 0.8333, 0.419], ["C", 0.5, 1.0, 0.419], ["C", 0.6667, 0.3333, 0.419], ["C", 0.8333, 0.6667, 0.419], ["C", 0.8333, 0.1667, 0.419], ["Si", 1.0, 0.5, 0.3777], ["Si", 0.1667, 0.8333, 0.3777], ["Si", 0.0, 0.0, 0.3777], ["Si", 0.1667, 0.3333, 0.3777], ["Si", 0.3333, 0.6667, 0.3777], ["Si", 0.3333, 0.1667, 0.3777], ["Si", 0.5, 0.5, 0.3777], ["Si", 0.6667, 0.8333, 0.3777], ["Si", 0.5, 1.0, 0.3777], ["Si", 0.6667, 0.3333, 0.3777], ["Si", 0.8333, 0.6667, 0.3777], ["Si", 0.8333, 0.1667, 0.3777], ["C", 0.1667, 0.6667, 0.3639], ["C", 0.3333, 0.0, 0.3639], ["C", 0.1667, 0.1667, 0.3639], ["C", 0.3333, 0.5, 0.3639], ["C", 0.5, 0.8333, 0.3639], ["C", 0.5, 0.3333, 0.3639], ["C", 0.6667, 0.6667, 0.3639], ["C", 0.8333, 0.0, 0.3639], ["C", 0.6667, 0.1667, 0.3639], ["C", 0.8333, 0.5, 0.3639], ["C", 0.0, 0.8333, 0.3639], ["C", 0.0, 0.3333, 0.3639], ["H", 0.1667, 0.6667, 0.3406], ["H", 0.3333, 0.0, 0.3406], ["H", 0.1667, 0.1667, 0.3406], ["H", 0.3333, 0.5, 0.3406], ["H", 0.5, 0.8333, 0.3406], ["H", 0.5, 0.3333, 0.3406], ["H", 0.6667, 0.6667, 0.3406], ["H", 0.8333, 0.0, 0.3406], ["H", 0.6667, 0.1667, 0.3406], ["H", 0.8333, 0.5, 0.3406], ["H", 0.0, 0.8333, 0.3406], ["H", 0.0, 0.3333, 0.3406], ["Si", 0.0003, 0.4984, 0.0013], ["Si", 0.1659, 0.8303, 0.0025], ["Si", 0.0057, 0.9978, 0.9995], ["Si", 0.1645, 0.3335, 0.0006], ["Si", 0.3372, 0.6683, 0.9998], ["Si", 0.3339, 0.1602, 0.0016], ["Si", 0.4937, 0.4899, 0.9986], ["Si", 0.6692, 0.8338, 0.9995], ["Si", 0.4995, 0.9948, 0.9994], ["Si", 0.6616, 0.3319, 0.9987], ["Si", 0.834, 0.6706, 0.9981], ["Si", 0.837, 0.1696, 0.9997], ["C", 0.1682, 0.6647, 0.0141], ["C", 0.3343, 0.9959, 0.0148], ["C", 0.168, 0.166, 0.0132], ["C", 0.3331, 0.4992, 0.0132], ["C", 0.5038, 0.8327, 0.014], ["C", 0.4977, 0.329, 0.0145], ["C", 0.6633, 0.6626, 0.012], ["C", 0.8375, 0.0004, 0.0126], ["C", 0.6666, 0.1661, 0.0123], ["C", 0.8314, 0.5006, 0.0119], ["C", 0.9991, 0.8314, 0.0146], ["C", 0.9997, 0.3329, 0.0153], ["Si", 0.1671, 0.6661, 0.0551], ["Si", 0.334, 0.9996, 0.0554], ["Si", 0.1666, 0.1665, 0.0547], ["Si", 0.3336, 0.5001, 0.0545], ["Si", 0.501, 0.8333, 0.0548], ["Si", 0.4998, 0.3328, 0.055], ["Si", 0.6657, 0.6657, 0.054], ["Si", 0.8342, 0.0001, 0.0543], ["Si", 0.6666, 0.1667, 0.0541], ["Si", 0.8325, 0.5002, 0.0541], ["Si", 0.9992, 0.8328, 0.0551], ["Si", 0.9998, 0.3332, 0.0554], ["C", 0.1667, 0.5, 0.0685], ["C", 0.3333, 0.8333, 0.0685], ["C", 0.1667, 1.0, 0.0685], ["C", 0.3333, 0.3333, 0.0685], ["C", 0.5, 0.6667, 0.0685], ["C", 0.5, 0.1667, 0.0685], ["C", 0.6667, 0.5, 0.0685], ["C", 0.8333, 0.8333, 0.0685], ["C", 0.6667, 1.0, 0.0685], ["C", 0.8333, 0.3333, 0.0685], ["C", 0.0, 0.6667, 0.0685], ["C", 0.0, 0.1667, 0.0685], ["Si", 0.1667, 0.5, 0.1097], ["Si", 0.3333, 0.8333, 0.1097], ["Si", 0.1667, 1.0, 0.1097], ["Si", 0.3333, 0.3333, 0.1097], ["Si", 0.5, 0.6667, 0.1097], ["Si", 0.5, 0.1667, 0.1097], ["Si", 0.6667, 0.5, 0.1097], ["Si", 0.8333, 0.8333, 0.1097], ["Si", 0.6667, 1.0, 0.1097], ["Si", 0.8333, 0.3333, 0.1097], ["Si", 0.0, 0.6667, 0.1097], ["Si", 0.0, 0.1667, 0.1097], ["C", 0.1667, 0.6667, 0.1235], ["C", 0.3333, 0.0, 0.1235], ["C", 0.1667, 0.1667, 0.1235], ["C", 0.3333, 0.5, 0.1235], ["C", 0.5, 0.8333, 0.1235], ["C", 0.5, 0.3333, 0.1235], ["C", 0.6667, 0.6667, 0.1235], ["C", 0.8333, 0.0, 0.1235], ["C", 0.6667, 0.1667, 0.1235], ["C", 0.8333, 0.5, 0.1235], ["C", 0.0, 0.8333, 0.1235], ["C", 0.0, 0.3333, 0.1235], ["Si", 0.1667, 0.6667, 0.1646], ["Si", 0.3333, 0.0, 0.1646], ["Si", 0.1667, 0.1667, 0.1646], ["Si", 0.3333, 0.5, 0.1646], ["Si", 0.5, 0.8333, 0.1646], ["Si", 0.5, 0.3333, 0.1646], ["Si", 0.6667, 0.6667, 0.1646], ["Si", 0.8333, 0.0, 0.1646], ["Si", 0.6667, 0.1667, 0.1646], ["Si", 0.8333, 0.5, 0.1646], ["Si", 0.0, 0.8333, 0.1646], ["Si", 0.0, 0.3333, 0.1646], ["C", 1.0, 0.5, 0.1782], ["C", 0.1667, 0.8333, 0.1782], ["C", 0.0, 0.0, 0.1782], ["C", 0.1667, 0.3333, 0.1782], ["C", 0.3333, 0.6667, 0.1782], ["C", 0.3333, 0.1667, 0.1782], ["C", 0.5, 0.5, 0.1782], ["C", 0.6667, 0.8333, 0.1782], ["C", 0.5, 1.0, 0.1782], ["C", 0.6667, 0.3333, 0.1782], ["C", 0.8333, 0.6667, 0.1782], ["C", 0.8333, 0.1667, 0.1782], ["Si", 1.0, 0.5, 0.2195], ["Si", 0.1667, 0.8333, 0.2195], ["Si", 0.0, 0.0, 0.2195], ["Si", 0.1667, 0.3333, 0.2195], ["Si", 0.3333, 0.6667, 0.2195], ["Si", 0.3333, 0.1667, 0.2195], ["Si", 0.5, 0.5, 0.2195], ["Si", 0.6667, 0.8333, 0.2195], ["Si", 0.5, 1.0, 0.2195], ["Si", 0.6667, 0.3333, 0.2195], ["Si", 0.8333, 0.6667, 0.2195], ["Si", 0.8333, 0.1667, 0.2195], ["C", 0.1667, 0.6667, 0.2332], ["C", 0.3333, 0.0, 0.2332], ["C", 0.1667, 0.1667, 0.2332], ["C", 0.3333, 0.5, 0.2332], ["C", 0.5, 0.8333, 0.2332], ["C", 0.5, 0.3333, 0.2332], ["C", 0.6667, 0.6667, 0.2332], ["C", 0.8333, 0.0, 0.2332], ["C", 0.6667, 0.1667, 0.2332], ["C", 0.8333, 0.5, 0.2332], ["C", 0.0, 0.8333, 0.2332], ["C", 0.0, 0.3333, 0.2332], ["H", 0.1667, 0.6667, 0.2565], ["H", 0.3333, 0.0, 0.2565], ["H", 0.1667, 0.1667, 0.2565], ["H", 0.3333, 0.5, 0.2565], ["H", 0.5, 0.8333, 0.2565], ["H", 0.5, 0.3333, 0.2565], ["H", 0.6667, 0.6667, 0.2565], ["H", 0.8333, 0.0, 0.2565], ["H", 0.6667, 0.1667, 0.2565], ["H", 0.8333, 0.5, 0.2565], ["H", 0.0, 0.8333, 0.2565], ["H", 0.0, 0.3333, 0.2565], ["O", 0.3325, 0.1395, 0.9655], ["O", 0.837, 0.2847, 0.9136], ["O", 0.8304, 0.9779, 0.8286], ["Ga", 0.2336, 0.5083, 0.8905], ["Ta", 0.3819, 0.4011, 0.8263], ["Ta", 0.2754, 0.0988, 0.7165], ["O", 0.0262, 0.2574, 0.8126], ["O", 0.1597, 0.5915, 0.6714], ["Ta", 0.3327, 0.8066, 0.8434], ["Ta", 0.0198, 0.8577, 0.8604], ["Ta", 0.0353, 0.6586, 0.6546], ["O", 0.0972, 0.9476, 0.7298], ["O", 0.0036, 0.4898, 0.9658], ["O", 0.2344, 0.6091, 0.8556], ["O", 0.3705, 0.5352, 0.6909], ["O", 0.5552, 0.7644, 0.7953], ["O", 0.2522, 0.2106, 0.815], ["O", 0.3464, 0.6907, 0.6299], ["O", 0.2681, 0.2709, 0.7345], ["Ta", 0.4202, 0.4276, 0.7161], ["Ta", 0.9907, 0.5488, 0.7623], ["O", 0.1282, 0.3255, 0.9095], ["O", 0.0176, 0.0224, 0.6854], ["Ga", 0.949, 0.8365, 0.7757], ["Ga", 0.9173, 0.4467, 0.8886], ["Ta", 0.8539, 0.0064, 0.6589], ["O", 0.8423, 0.1518, 0.6335], ["O", 0.3504, 0.685, 0.9647], ["O", 0.4078, 0.2839, 0.6891], ["O", 0.858, 0.1916, 0.9645], ["O", 0.6906, 0.8492, 0.9632], ["O", 0.0455, 0.7395, 0.7662], ["Ta", 0.0382, 0.0882, 0.8155], ["Ta", 0.8347, 0.8539, 0.9375], ["Ta", 0.1872, 0.9576, 0.9352], ["O", 0.1638, 0.3589, 0.6333], ["O", 0.0001, 0.0274, 0.7778], ["O", 0.3975, 0.1042, 0.7447], ["Ta", 0.3772, 0.6784, 0.7707], ["O", 0.1471, 0.3351, 0.9654], ["Ga", 0.6585, 0.1373, 0.9028], ["O", 0.8391, 0.7026, 0.963], ["O", 0.0247, 0.8625, 0.9102], ["O", 0.165, 0.8197, 0.6328], ["O", 0.5202, 0.4587, 0.7935], ["O", 0.3854, 0.6659, 0.9076], ["O", 0.1354, 0.7756, 0.8615], ["O", 0.9117, 0.0277, 0.9159], ["O", 0.0453, 0.8975, 0.8204], ["O", 0.6717, 0.1798, 0.8626], ["O", 0.2999, 0.5084, 0.805], ["Ta", 0.6617, 0.5728, 0.7661], ["O", 0.6072, 0.4746, 0.7284], ["O", 0.816, 0.7491, 0.8581], ["O", 0.7102, 0.712, 0.91], ["O", 0.7705, 0.7255, 0.7975], ["O", 0.4539, 0.5111, 0.6346], ["O", 0.4633, 0.5853, 0.7488], ["O", 0.9729, 0.3869, 0.857], ["Ta", 0.4726, 0.2978, 0.9376], ["O", 0.0184, 0.9852, 0.9634], ["O", 0.6333, 0.3297, 0.9635], ["O", 0.1828, 0.5772, 0.756], ["O", 0.337, 0.1697, 0.6329], ["O", 0.301, 0.8893, 0.9175], ["Ta", 0.6667, 0.7931, 0.8277], ["O", 0.9147, 0.424, 0.7275], ["O", 0.3026, 0.7661, 0.8054], ["O", 0.5255, 0.8411, 0.8473], ["Ta", 0.4782, 0.1664, 0.6581], ["O", 0.8718, 0.6644, 0.6338], ["O", 0.4396, 0.8566, 0.7542], ["O", 0.8463, 0.1372, 0.6904], ["O", 0.6347, 0.2346, 0.6888], ["O", 0.0784, 0.063, 0.8631], ["Ta", 0.0061, 0.3492, 0.9408], ["O", 0.6934, 0.8658, 0.6341], ["O", 0.7598, 0.8353, 0.686], ["O", 0.4885, 0.9727, 0.9646], ["O", 0.5303, 0.1929, 0.915], ["O", 0.7855, 0.4993, 0.7707], ["O", 0.4719, 0.4497, 0.964], ["O", 0.8159, 0.7608, 0.7427], ["O", 0.1623, 0.8359, 0.9672], ["Ta", 0.1057, 0.4462, 0.8272], ["O", 0.9888, 0.0026, 0.6318], ["O", 0.5547, 0.1268, 0.7996], ["O", 0.5062, 0.4312, 0.9057], ["O", 0.7898, 0.5084, 0.8831], ["Ga", 0.5154, 0.0485, 0.7624], ["O", 0.333, 0.0217, 0.6854], ["O", 0.256, 0.3932, 0.8574], ["Ta", 0.4276, 0.8244, 0.932], ["Ta", 0.7791, 0.2395, 0.7113], ["O", 0.6913, 0.1352, 0.7439], ["O", 0.5979, 0.952, 0.9123], ["Ta", 0.2911, 0.5299, 0.6538], ["O", 0.4931, 0.0258, 0.6346], ["O", 0.98, 0.4919, 0.6308], ["O", 0.0801, 0.5256, 0.9117], ["O", 0.3742, 0.0078, 0.8505], ["O", 0.0052, 0.5008, 0.8016], ["O", 0.5136, 0.336, 0.846], ["O", 0.2534, 0.1472, 0.917], ["Ga", 0.0931, 0.1474, 0.8992], ["Ta", 0.6537, 0.5667, 0.8816], ["O", 0.6335, 0.3189, 0.6339], ["Ta", 0.5357, 0.1739, 0.8376], ["Ta", 0.9184, 0.8414, 0.7052], ["O", 0.5518, 0.5954, 0.8484], ["O", 0.9646, 0.7052, 0.6894]]}, "structure_after_r2scan": {"lattice_angstrom": [[9.228, 5.328, 0.0], [-9.228, 5.328, 0.0], [0.0, 0.0, 45.891]], "sites_fractional": [["Si", 0.993, 0.4948, 0.595], ["Si", 0.1669, 0.8331, 0.5961], ["Si", 0.9984, 0.0003, 0.5959], ["Si", 0.1645, 0.3374, 0.5966], ["Si", 0.3363, 0.6729, 0.5944], ["Si", 0.3322, 0.1688, 0.5971], ["Si", 0.4927, 0.5028, 0.5993], ["Si", 0.6717, 0.8382, 0.5985], ["Si", 0.5004, 0.0044, 0.5981], ["Si", 0.6617, 0.3335, 0.598], ["Si", 0.8377, 0.6658, 0.5985], ["Si", 0.8337, 0.163, 0.5981], ["C", 0.1642, 0.6655, 0.5828], ["C", 0.3328, 0.001, 0.5838], ["C", 0.1663, 0.1697, 0.5842], ["C", 0.331, 0.5025, 0.5824], ["C", 0.5047, 0.8399, 0.5839], ["C", 0.4972, 0.337, 0.5842], ["C", 0.6672, 0.6669, 0.5863], ["C", 0.8333, 0.0001, 0.5823], ["C", 0.6679, 0.1686, 0.5847], ["C", 0.8282, 0.4979, 0.583], ["C", 0.0008, 0.8342, 0.5835], ["C", 0.9969, 0.3307, 0.5832], ["Si", 0.166, 0.6662, 0.5419], ["Si", 0.3333, 0.0001, 0.5425], ["Si", 0.1668, 0.1675, 0.5425], ["Si", 0.3329, 0.4999, 0.5419], ["Si", 0.5019, 0.8354, 0.5425], ["Si", 0.4997, 0.3346, 0.5429], ["Si", 0.6669, 0.6664, 0.5436], ["Si", 0.8328, 0.9998, 0.5421], ["Si", 0.6671, 0.1669, 0.543], ["Si", 0.8314, 0.4992, 0.5423], ["Si", 0.9998, 0.8331, 0.5424], ["Si", 0.9991, 0.3322, 0.5422], ["C", 0.1667, 0.5, 0.5287], ["C", 0.3333, 0.8333, 0.5287], ["C", 0.1667, 1.0, 0.5287], ["C", 0.3333, 0.3333, 0.5287], ["C", 0.5, 0.6667, 0.5287], ["C", 0.5, 0.1667, 0.5287], ["C", 0.6667, 0.5, 0.5287], ["C", 0.8333, 0.8333, 0.5287], ["C", 0.6667, 1.0, 0.5287], ["C", 0.8333, 0.3333, 0.5287], ["C", 0.0, 0.6667, 0.5287], ["C", 0.0, 0.1667, 0.5287], ["Si", 0.1667, 0.5, 0.4874], ["Si", 0.3333, 0.8333, 0.4874], ["Si", 0.1667, 1.0, 0.4874], ["Si", 0.3333, 0.3333, 0.4874], ["Si", 0.5, 0.6667, 0.4874], ["Si", 0.5, 0.1667, 0.4874], ["Si", 0.6667, 0.5, 0.4874], ["Si", 0.8333, 0.8333, 0.4874], ["Si", 0.6667, 1.0, 0.4874], ["Si", 0.8333, 0.3333, 0.4874], ["Si", 0.0, 0.6667, 0.4874], ["Si", 0.0, 0.1667, 0.4874], ["C", 0.1667, 0.6667, 0.4737], ["C", 0.3333, 0.0, 0.4737], ["C", 0.1667, 0.1667, 0.4737], ["C", 0.3333, 0.5, 0.4737], ["C", 0.5, 0.8333, 0.4737], ["C", 0.5, 0.3333, 0.4737], ["C", 0.6667, 0.6667, 0.4737], ["C", 0.8333, 0.0, 0.4737], ["C", 0.6667, 0.1667, 0.4737], ["C", 0.8333, 0.5, 0.4737], ["C", 0.0, 0.8333, 0.4737], ["C", 0.0, 0.3333, 0.4737], ["Si", 0.1667, 0.6667, 0.4325], ["Si", 0.3333, 0.0, 0.4325], ["Si", 0.1667, 0.1667, 0.4325], ["Si", 0.3333, 0.5, 0.4325], ["Si", 0.5, 0.8333, 0.4325], ["Si", 0.5, 0.3333, 0.4325], ["Si", 0.6667, 0.6667, 0.4325], ["Si", 0.8333, 0.0, 0.4325], ["Si", 0.6667, 0.1667, 0.4325], ["Si", 0.8333, 0.5, 0.4325], ["Si", 0.0, 0.8333, 0.4325], ["Si", 0.0, 0.3333, 0.4325], ["C", 1.0, 0.5, 0.419], ["C", 0.1667, 0.8333, 0.419], ["C", 0.0, 0.0, 0.419], ["C", 0.1667, 0.3333, 0.419], ["C", 0.3333, 0.6667, 0.419], ["C", 0.3333, 0.1667, 0.419], ["C", 0.5, 0.5, 0.419], ["C", 0.6667, 0.8333, 0.419], ["C", 0.5, 1.0, 0.419], ["C", 0.6667, 0.3333, 0.419], ["C", 0.8333, 0.6667, 0.419], ["C", 0.8333, 0.1667, 0.419], ["Si", 1.0, 0.5, 0.3777], ["Si", 0.1667, 0.8333, 0.3777], ["Si", 0.0, 0.0, 0.3777], ["Si", 0.1667, 0.3333, 0.3777], ["Si", 0.3333, 0.6667, 0.3777], ["Si", 0.3333, 0.1667, 0.3777], ["Si", 0.5, 0.5, 0.3777], ["Si", 0.6667, 0.8333, 0.3777], ["Si", 0.5, 1.0, 0.3777], ["Si", 0.6667, 0.3333, 0.3777], ["Si", 0.8333, 0.6667, 0.3777], ["Si", 0.8333, 0.1667, 0.3777], ["C", 0.1667, 0.6667, 0.3639], ["C", 0.3333, 0.0, 0.3639], ["C", 0.1667, 0.1667, 0.3639], ["C", 0.3333, 0.5, 0.3639], ["C", 0.5, 0.8333, 0.3639], ["C", 0.5, 0.3333, 0.3639], ["C", 0.6667, 0.6667, 0.3639], ["C", 0.8333, 0.0, 0.3639], ["C", 0.6667, 0.1667, 0.3639], ["C", 0.8333, 0.5, 0.3639], ["C", 0.0, 0.8333, 0.3639], ["C", 0.0, 0.3333, 0.3639], ["H", 0.1667, 0.6667, 0.3406], ["H", 0.3333, 0.0, 0.3406], ["H", 0.1667, 0.1667, 0.3406], ["H", 0.3333, 0.5, 0.3406], ["H", 0.5, 0.8333, 0.3406], ["H", 0.5, 0.3333, 0.3406], ["H", 0.6667, 0.6667, 0.3406], ["H", 0.8333, 0.0, 0.3406], ["H", 0.6667, 0.1667, 0.3406], ["H", 0.8333, 0.5, 0.3406], ["H", 0.0, 0.8333, 0.3406], ["H", 0.0, 0.3333, 0.3406], ["Si", 0.0002, 0.4978, 0.0012], ["Si", 0.1662, 0.8303, 0.0026], ["Si", 0.0055, 0.9975, 0.9998], ["Si", 0.1649, 0.3328, 0.0005], ["Si", 0.3373, 0.6685, 0.9995], ["Si", 0.334, 0.1608, 0.0019], ["Si", 0.4948, 0.4907, 0.9986], ["Si", 0.6694, 0.834, 0.9996], ["Si", 0.4999, 0.9964, 0.0003], ["Si", 0.6622, 0.3321, 0.9988], ["Si", 0.8344, 0.6711, 0.998], ["Si", 0.8362, 0.1686, 0.0], ["C", 0.1681, 0.6642, 0.0139], ["C", 0.3342, 0.9964, 0.015], ["C", 0.1681, 0.166, 0.0131], ["C", 0.3333, 0.4992, 0.0128], ["C", 0.5038, 0.8329, 0.0139], ["C", 0.4983, 0.3295, 0.0145], ["C", 0.6638, 0.663, 0.0119], ["C", 0.8375, 0.0003, 0.0126], ["C", 0.6672, 0.1667, 0.0125], ["C", 0.832, 0.501, 0.0117], ["C", 0.9996, 0.8313, 0.0145], ["C", 0.9999, 0.3324, 0.0151], ["Si", 0.1671, 0.6659, 0.055], ["Si", 0.3339, 0.9996, 0.0555], ["Si", 0.1666, 0.1664, 0.0548], ["Si", 0.3335, 0.5001, 0.0544], ["Si", 0.5009, 0.833, 0.0548], ["Si", 0.4998, 0.3327, 0.0551], ["Si", 0.6657, 0.6656, 0.054], ["Si", 0.8343, 0.0001, 0.0545], ["Si", 0.6667, 0.1669, 0.0543], ["Si", 0.8326, 0.5004, 0.0541], ["Si", 0.9992, 0.8327, 0.0551], ["Si", 0.9999, 0.3331, 0.0554], ["C", 0.1667, 0.5, 0.0685], ["C", 0.3333, 0.8333, 0.0685], ["C", 0.1667, 1.0, 0.0685], ["C", 0.3333, 0.3333, 0.0685], ["C", 0.5, 0.6667, 0.0685], ["C", 0.5, 0.1667, 0.0685], ["C", 0.6667, 0.5, 0.0685], ["C", 0.8333, 0.8333, 0.0685], ["C", 0.6667, 1.0, 0.0685], ["C", 0.8333, 0.3333, 0.0685], ["C", 0.0, 0.6667, 0.0685], ["C", 0.0, 0.1667, 0.0685], ["Si", 0.1667, 0.5, 0.1097], ["Si", 0.3333, 0.8333, 0.1097], ["Si", 0.1667, 1.0, 0.1097], ["Si", 0.3333, 0.3333, 0.1097], ["Si", 0.5, 0.6667, 0.1097], ["Si", 0.5, 0.1667, 0.1097], ["Si", 0.6667, 0.5, 0.1097], ["Si", 0.8333, 0.8333, 0.1097], ["Si", 0.6667, 1.0, 0.1097], ["Si", 0.8333, 0.3333, 0.1097], ["Si", 0.0, 0.6667, 0.1097], ["Si", 0.0, 0.1667, 0.1097], ["C", 0.1667, 0.6667, 0.1235], ["C", 0.3333, 0.0, 0.1235], ["C", 0.1667, 0.1667, 0.1235], ["C", 0.3333, 0.5, 0.1235], ["C", 0.5, 0.8333, 0.1235], ["C", 0.5, 0.3333, 0.1235], ["C", 0.6667, 0.6667, 0.1235], ["C", 0.8333, 0.0, 0.1235], ["C", 0.6667, 0.1667, 0.1235], ["C", 0.8333, 0.5, 0.1235], ["C", 0.0, 0.8333, 0.1235], ["C", 0.0, 0.3333, 0.1235], ["Si", 0.1667, 0.6667, 0.1646], ["Si", 0.3333, 0.0, 0.1646], ["Si", 0.1667, 0.1667, 0.1646], ["Si", 0.3333, 0.5, 0.1646], ["Si", 0.5, 0.8333, 0.1646], ["Si", 0.5, 0.3333, 0.1646], ["Si", 0.6667, 0.6667, 0.1646], ["Si", 0.8333, 0.0, 0.1646], ["Si", 0.6667, 0.1667, 0.1646], ["Si", 0.8333, 0.5, 0.1646], ["Si", 0.0, 0.8333, 0.1646], ["Si", 0.0, 0.3333, 0.1646], ["C", 1.0, 0.5, 0.1782], ["C", 0.1667, 0.8333, 0.1782], ["C", 0.0, 0.0, 0.1782], ["C", 0.1667, 0.3333, 0.1782], ["C", 0.3333, 0.6667, 0.1782], ["C", 0.3333, 0.1667, 0.1782], ["C", 0.5, 0.5, 0.1782], ["C", 0.6667, 0.8333, 0.1782], ["C", 0.5, 1.0, 0.1782], ["C", 0.6667, 0.3333, 0.1782], ["C", 0.8333, 0.6667, 0.1782], ["C", 0.8333, 0.1667, 0.1782], ["Si", 1.0, 0.5, 0.2195], ["Si", 0.1667, 0.8333, 0.2195], ["Si", 0.0, 0.0, 0.2195], ["Si", 0.1667, 0.3333, 0.2195], ["Si", 0.3333, 0.6667, 0.2195], ["Si", 0.3333, 0.1667, 0.2195], ["Si", 0.5, 0.5, 0.2195], ["Si", 0.6667, 0.8333, 0.2195], ["Si", 0.5, 1.0, 0.2195], ["Si", 0.6667, 0.3333, 0.2195], ["Si", 0.8333, 0.6667, 0.2195], ["Si", 0.8333, 0.1667, 0.2195], ["C", 0.1667, 0.6667, 0.2332], ["C", 0.3333, 0.0, 0.2332], ["C", 0.1667, 0.1667, 0.2332], ["C", 0.3333, 0.5, 0.2332], ["C", 0.5, 0.8333, 0.2332], ["C", 0.5, 0.3333, 0.2332], ["C", 0.6667, 0.6667, 0.2332], ["C", 0.8333, 0.0, 0.2332], ["C", 0.6667, 0.1667, 0.2332], ["C", 0.8333, 0.5, 0.2332], ["C", 0.0, 0.8333, 0.2332], ["C", 0.0, 0.3333, 0.2332], ["H", 0.1667, 0.6667, 0.2565], ["H", 0.3333, 0.0, 0.2565], ["H", 0.1667, 0.1667, 0.2565], ["H", 0.3333, 0.5, 0.2565], ["H", 0.5, 0.8333, 0.2565], ["H", 0.5, 0.3333, 0.2565], ["H", 0.6667, 0.6667, 0.2565], ["H", 0.8333, 0.0, 0.2565], ["H", 0.6667, 0.1667, 0.2565], ["H", 0.8333, 0.5, 0.2565], ["H", 0.0, 0.8333, 0.2565], ["H", 0.0, 0.3333, 0.2565], ["O", 0.3323, 0.1408, 0.9655], ["O", 0.8406, 0.277, 0.9127], ["O", 0.841, 0.956, 0.8282], ["Ga", 0.2269, 0.5194, 0.8948], ["Ta", 0.3876, 0.3777, 0.824], ["Ta", 0.2833, 0.0884, 0.7166], ["O", 0.0215, 0.2264, 0.8132], ["O", 0.1623, 0.588, 0.6703], ["Ta", 0.3443, 0.783, 0.8457], ["Ta", 0.0278, 0.8383, 0.8625], ["Ta", 0.0352, 0.6539, 0.654], ["O", 0.1045, 0.9363, 0.729], ["O", 0.0018, 0.4855, 0.9655], ["O", 0.2465, 0.5804, 0.8563], ["O", 0.3692, 0.5217, 0.691], ["O", 0.568, 0.7506, 0.7951], ["O", 0.2656, 0.1882, 0.8101], ["O", 0.3515, 0.6876, 0.63], ["O", 0.274, 0.2597, 0.7339], ["Ta", 0.4248, 0.4187, 0.7159], ["Ta", 0.0083, 0.5335, 0.7612], ["O", 0.1307, 0.3284, 0.9079], ["O", 0.0204, 0.0108, 0.6848], ["Ga", 0.9566, 0.8133, 0.7768], ["Ga", 0.9142, 0.4377, 0.8876], ["Ta", 0.8554, 0.9982, 0.6584], ["O", 0.8437, 0.1453, 0.6334], ["O", 0.351, 0.6864, 0.9642], ["O", 0.4169, 0.2775, 0.6886], ["O", 0.8548, 0.1873, 0.9644], ["O", 0.6909, 0.8513, 0.9631], ["O", 0.0575, 0.723, 0.767], ["Ta", 0.055, 0.0695, 0.8162], ["Ta", 0.8346, 0.8549, 0.9376], ["Ta", 0.1848, 0.9598, 0.9361], ["O", 0.1648, 0.3586, 0.6329], ["O", 0.0105, 0.0037, 0.7788], ["O", 0.405, 0.0909, 0.7446], ["Ta", 0.3883, 0.6646, 0.7713], ["O", 0.1472, 0.3313, 0.9648], ["Ga", 0.6585, 0.1362, 0.9032], ["O", 0.8394, 0.7041, 0.9627], ["O", 0.0252, 0.8556, 0.9106], ["O", 0.1661, 0.8146, 0.6325], ["O", 0.5275, 0.4381, 0.7916], ["O", 0.3838, 0.6835, 0.9063], ["O", 0.1356, 0.7477, 0.8636], ["O", 0.9188, 0.028, 0.915], ["O", 0.0553, 0.8773, 0.8223], ["O", 0.6742, 0.1665, 0.8629], ["O", 0.3054, 0.4908, 0.8033], ["Ta", 0.6744, 0.5526, 0.765], ["O", 0.6141, 0.4615, 0.7274], ["O", 0.8233, 0.731, 0.8586], ["O", 0.7117, 0.7134, 0.9098], ["O", 0.7784, 0.7031, 0.7982], ["O", 0.4554, 0.5068, 0.634], ["O", 0.4728, 0.5743, 0.7482], ["O", 0.9729, 0.3874, 0.8553], ["Ta", 0.4733, 0.2986, 0.9381], ["O", 0.019, 0.9854, 0.9633], ["O", 0.6354, 0.33, 0.9634], ["O", 0.2005, 0.5711, 0.7534], ["O", 0.3402, 0.1671, 0.6328], ["O", 0.3067, 0.9022, 0.9179], ["Ta", 0.6798, 0.7742, 0.8273], ["O", 0.9274, 0.4126, 0.7263], ["O", 0.3148, 0.7474, 0.8076], ["O", 0.5373, 0.8213, 0.8475], ["Ta", 0.4834, 0.1651, 0.6576], ["O", 0.8746, 0.664, 0.6332], ["O", 0.449, 0.8447, 0.7557], ["O", 0.8525, 0.1279, 0.6903], ["O", 0.6433, 0.2258, 0.6878], ["O", 0.0885, 0.0477, 0.8632], ["Ta", 0.003, 0.3432, 0.9415], ["O", 0.6942, 0.8598, 0.6339], ["O", 0.7632, 0.8264, 0.6863], ["O", 0.4902, 0.9797, 0.9652], ["O", 0.5339, 0.1976, 0.9146], ["O", 0.7982, 0.482, 0.7698], ["O", 0.4749, 0.4521, 0.9637], ["O", 0.8237, 0.7446, 0.7435], ["O", 0.1649, 0.8354, 0.9672], ["Ta", 0.1121, 0.415, 0.8281], ["O", 0.9907, 0.9984, 0.6314], ["O", 0.5602, 0.1116, 0.7999], ["O", 0.4981, 0.4287, 0.9058], ["O", 0.778, 0.4896, 0.8853], ["Ga", 0.5236, 0.0368, 0.7626], ["O", 0.3396, 0.0149, 0.6849], ["O", 0.2386, 0.3469, 0.8512], ["Ta", 0.43, 0.8356, 0.9335], ["Ta", 0.7847, 0.2294, 0.711], ["O", 0.6969, 0.1242, 0.7435], ["O", 0.6029, 0.9534, 0.9137], ["Ta", 0.2949, 0.5262, 0.6537], ["O", 0.496, 0.0239, 0.6341], ["O", 0.9781, 0.4874, 0.6305], ["O", 0.0707, 0.5241, 0.9126], ["O", 0.3766, 0.9813, 0.8509], ["O", 0.0238, 0.4716, 0.7985], ["O", 0.5057, 0.3088, 0.8455], ["O", 0.2539, 0.1482, 0.917], ["Ga", 0.0989, 0.1489, 0.8972], ["Ta", 0.6535, 0.5608, 0.8829], ["O", 0.6361, 0.3182, 0.6336], ["Ta", 0.5343, 0.151, 0.8378], ["Ta", 0.9215, 0.8324, 0.7055], ["O", 0.5552, 0.5731, 0.8477], ["O", 0.9624, 0.6945, 0.6893]]}, "definitions": "The barrier for holes is the channel's valence edge less the insulator's, and that for electrons is the insulator's conduction edge less the channel's. By our own rule, the glass's valence edge passes over one filled level for every 20 anions, which in oxides usually puts it 0.2 to 0.7 eV under the highest, and with nitrogen can put it further. Its conduction edge passes over up to as many empty levels that are spread over fewer than ten atoms.", "run_times": ["r²SCAN and HSE06 on the channel's crystal (8 atoms): 8 s on 16 vCPUs (Intel Xeon).", "melt, quench and vibrations of the glass with PET-MAD, 6 runs (99 atoms): 1,839 to 2,091 s each on 4 vCPUs (AMD EPYC).", "r²SCAN relaxation of the glass in the DFT code, 6 runs (99 atoms): 209 to 669 s each on 16 vCPUs (AMD EPYC, Intel Xeon).", "levels of the glass in the DFT code, once with HSE06 and twice with dielectric-dependent PBE0, 6 runs (99 atoms): 285 to 848 s each on 16 vCPUs (AMD EPYC).", "melt and quench of the insulator on the channel with PET-MAD, 10 runs (279 atoms): 1,300 to 1,886 s each on 16 vCPUs (AMD EPYC).", "r²SCAN relaxation of the stack in the DFT code, 10 runs (375 atoms): 225 to 409 s each on 16 vCPUs (AMD EPYC)."]}